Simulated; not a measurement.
{"material": "amorphous SiO₂/largely crystalline HfO₂ with an oxide layer of 50% Mg and 50% Th", "family": "dipole layers between amorphous silica and largely crystalline hafnia", "design": {"dopant": "Th", "codopant": "Mg", "share": 50}, "added_cations_1e14_per_cm2": {"Mg": 3.63, "Th": 3.63}, "method": "Learned potentials made this structure. NEP89 quenched the two films, and PET-MAD relaxed them, and then, with every mass set to 25 u, melted the middle of the stack at 5000 K, held it at 3200 K for 4.5 ps, cooled it to 1400 K in 9 ps and then to 100 K, and relaxed it. r²SCAN at 500 eV (PAW, Γ point, dipole correction) then relaxed it for up to 12 steps, towards 0.12 eV/Å. Atoms tagged 0 stayed where the potentials put them, and those tagged 2 moved as one body. The undoped stacks' and crystalline oxides' values were calculated beforehand in the DFT code, with the same PAW files. A threshold shift is the vacuum step of a blank, which is the same stack with a layer of HfO₂, less this stack's.", "check_against_measurements": "This method missed its check: for six elements, differences between mean shifts were 0.32 V off, where 0.25 was allowed and predicting no change gives 0.44. That supports a large change's direction, and not its size. The other quantities are unchecked. No measured shift was compared for Th.", "limits": "There is no silicon channel, gate metal or fixed charge, and the layer was put at the interface by hand. The potentials have no explicit long-range electrostatics. PET-MAD's energies favour large dipoles more than r²SCAN's do, so it probably exaggerates differences between layers. The slab's free faces can set its gap. The melt's height is fixed by an assumed volume for each oxide, which the added thickness mostly repeats.", "note": "This is one small glass. Its step scatters from glass to glass by 0.6 to 1.2 V, depending on the layer, so only the mean of many is a prediction. A state's shares are as the DFT code divides it among the atoms, and another division would give other shares.", "zero_of_the_shifts": "The blank only adds HfO₂ to HfO₂, which should shift nothing, yet its vacuum step lies 0.26 ± 0.05 V from that of the stack with no layer, for an unknown cause. So the zero of these shifts is unsure by about that much, and those from the blank were mostly more negative than the measured ones.", "threshold_shift_of_all_cells_V": {"mean": -0.279, "standard_error": 0.066, "cells": 128, "mean_from_the_stack_with_no_layer": -0.014}, "r2SCAN": {"vacuum_step_hafnia_less_silica_eV": -0.557, "slab_gap_eV": 4.135, "highest_filled_state_shares": {"O": 0.95, "Si": 0.0, "Hf": 0.05, "Th": 0.0, "Mg": 0.0}, "lowest_empty_state_shares": {"O": 0.62, "Si": 0.08, "Hf": 0.13, "Th": 0.12, "Mg": 0.06}, "threshold_shift_V": -1.139, "largest_force_left_eV_per_angstrom": 0.113, "dopants": {"Mg": {"effective_coordination_number": 4.3, "oxygen_bond_angstrom": 2.017, "share_of_its_oxygens_on_Si": 0.42, "share_of_its_oxygens_on_Hf": 0.33}, "Th": {"effective_coordination_number": 5.99, "oxygen_bond_angstrom": 2.357, "share_of_its_oxygens_on_Si": 0.1, "share_of_its_oxygens_on_Hf": 0.7}}, "Si_O_Si_bridges": 44, "oxygens_on_one_Si": 8, "O_O_bonds": 0}, "structure_from_the_learned_potentials": {"cell_angstrom": [10.5, 10.5, 29.0], "elements": "O O O O O Si Si O O O O O O O Si O O Si O O O Si Si Si Si O O Si O O O Si O Si O O O O O O O Si O O O Si O Si O O Si Si O O Si O Si O O Si Si O O O Si O Si O O Si O Si O O O O Hf Hf O Hf Hf O O O O O O O O Hf O O Hf Hf O Hf O Hf Hf O O O Hf O Hf Hf O Hf O Hf O O O O Hf O Hf Hf O Hf O Hf O Hf O O O O O O O O O O O O O O O Hf Hf Hf O O O O O Th O O O Th Th Mg O Mg O Mg O Th O Mg O O", "tags": "00010000110000011110000101110100111110010010011010111110110100111001111021121221221111122221212221111121122211212212122211121112221211222121211211111111111111111111", "positions_angstrom": [[8.595, 2.858, 5.251], [7.49, 2.323, 7.562], [4.572, 2.184, 7.846], [4.356, 6.26, 12.104], [8.938, 7.068, 8.503], [7.246, 3.088, 6.152], [4.482, 1.883, 6.257], [7.182, 4.684, 6.435], [7.809, 3.504, 12.125], [5.004, 0.018, 9.305], [0.291, 10.341, 7.916], [3.583, 8.041, 5.799], [9.866, 8.601, 6.21], [5.073, 6.066, 6.364], [10.054, 2.414, 5.854], [10.049, 4.702, 11.609], [1.917, 5.482, 12.121], [5.025, 1.664, 9.313], [3.825, 1.978, 10.413], [5.875, 2.416, 5.573], [7.478, 7.368, 6.401], [3.532, 6.531, 6.403], [8.811, 2.454, 8.484], [4.52, 7.851, 11.874], [6.568, 6.095, 6.938], [8.79, 3.674, 9.543], [2.57, 10.01, 10.457], [3.99, 2.102, 12.002], [2.935, 6.519, 7.924], [3.411, 4.91, 9.999], [10.207, 0.818, 5.516], [3.209, 9.513, 6.387], [3.676, 3.656, 12.355], [10.19, 8.787, 11.724], [0.845, 9.712, 12.457], [5.347, 1.754, 12.796], [9.009, 1.141, 9.427], [2.65, 5.409, 5.59], [6.499, 6.269, 8.559], [6.34, 2.265, 9.904], [4.184, 0.282, 6.012], [2.167, 3.931, 6.131], [0.994, 5.735, 9.627], [8.343, 9.506, 8.028], [10.048, 2.59, 7.464], [7.67, 6.828, 9.524], [1.373, 2.094, 15.244], [9.527, 10.202, 8.926], [7.908, 5.806, 10.73], [0.786, 3.398, 5.427], [3.381, 5.054, 11.615], [2.409, 10.018, 12.067], [9.928, 9.408, 10.264], [4.371, 8.193, 10.285], [0.632, 5.804, 11.21], [2.064, 4.099, 7.765], [3.775, 9.496, 9.463], [3.422, 8.834, 12.629], [1.741, 9.798, 5.792], [8.582, 4.35, 11.005], [8.673, 8.107, 7.234], [3.147, 9.31, 7.989], [0.244, 7.306, 11.579], [6.025, 8.138, 12.542], [7.283, 8.894, 11.721], [3.262, 2.797, 5.726], [2.335, 5.307, 8.836], [7.28, 8.233, 10.25], [6.994, 10.426, 11.935], [10.47, 9.054, 16.16], [5.495, 0.94, 18.258], [0.245, 10.005, 6.326], [3.913, 2.755, 23.682], [1.587, 9.109, 15.855], [5.881, 8.008, 17.056], [1.471, 2.754, 23.743], [9.44, 0.994, 19.438], [2.621, 4.504, 23.317], [9.121, 8.004, 21.728], [3.296, 1.716, 15.168], [0.032, 6.253, 22.218], [9.162, 9.759, 23.678], [5.08, 6.371, 19.882], [2.331, 9.704, 20.028], [6.961, 9.662, 15.272], [5.109, 9.551, 20.091], [6.066, 5.573, 15.932], [9.161, 2.758, 23.681], [6.72, 2.756, 23.735], [2.62, 1.004, 23.316], [6.401, 1.006, 21.917], [4.926, 2.907, 20.026], [7.867, 4.506, 23.31], [3.598, 4.739, 19.643], [1.471, 9.752, 23.741], [0.034, 2.756, 22.212], [9.123, 1.012, 21.725], [9.214, 4.315, 19.589], [6.221, 9.516, 18.416], [3.81, 9.124, 17.933], [4.227, 10.426, 15.009], [8.03, 10.418, 18.229], [2.62, 8.003, 23.318], [7.974, 2.408, 19.439], [3.991, 5.074, 16.015], [5.282, 6.256, 22.208], [6.396, 4.506, 21.918], [7.867, 8.005, 23.31], [7.316, 4.693, 18.939], [1.291, 2.898, 17.337], [3.873, 1.006, 21.731], [8.288, 6.428, 17.087], [6.72, 6.256, 23.734], [3.914, 9.758, 23.688], [6.419, 6.249, 18.079], [3.872, 8.01, 21.731], [9.339, 8.007, 19.377], [7.87, 1.006, 23.308], [1.149, 1.005, 21.927], [0.036, 9.754, 22.212], [9.981, 6.211, 19.995], [6.334, 2.826, 18.461], [7.948, 1.541, 14.286], [5.283, 2.756, 22.209], [9.782, 7.855, 15.243], [2.003, 4.68, 16.342], [10.357, 2.759, 20.176], [1.147, 4.506, 21.931], [1.473, 6.253, 23.749], [3.916, 6.256, 23.685], [10.082, 9.709, 20.125], [6.721, 9.757, 23.736], [9.506, 3.546, 15.349], [2.374, 3.25, 19.043], [9.118, 4.512, 21.726], [3.869, 4.51, 21.728], [9.162, 6.255, 23.69], [7.358, 7.879, 19.171], [1.149, 8.0, 21.929], [3.401, 8.111, 19.725], [5.282, 9.757, 22.212], [3.507, 8.815, 15.999], [2.486, 6.367, 19.422], [6.398, 8.007, 21.919], [8.387, 5.682, 14.391], [7.004, 2.535, 16.607], [8.732, 8.618, 12.47], [10.143, 5.586, 15.968], [4.748, 4.66, 17.901], [3.104, 1.734, 17.106], [0.269, 1.35, 18.02], [7.365, 7.541, 15.136], [7.307, 3.658, 14.628], [10.0, 1.666, 14.809], [10.29, 8.415, 17.666], [7.916, 0.621, 16.225], [3.685, 6.95, 15.406], [6.296, 0.313, 13.847], [10.272, 4.279, 17.875], [3.417, 0.978, 19.353], [9.763, 10.464, 15.801], [7.042, 1.806, 11.567], [2.848, 1.022, 12.667], [4.396, 3.389, 15.025]]}, "structure_after_r2SCAN": {"cell_angstrom": [10.5, 10.5, 29.0], "elements": "O O O O O Si Si O O O O O O O Si O O Si O O O Si Si Si Si O O Si O O O Si O Si O O O O O O O Si O O O Si O Si O O Si Si O O Si O Si O O Si Si O O O Si O Si O O Si O Si O O O O Hf Hf O Hf Hf O O O O O O O O Hf O O Hf Hf O Hf O Hf Hf O O O Hf O Hf Hf O Hf O Hf O O O O Hf O Hf Hf O Hf O Hf O Hf O O O O O O O O O O O O O O O Hf Hf Hf O O O O O Th O O O Th Th Mg O Mg O Mg O Th O Mg O O", "tags": "00010000110000011110000101110100111110010010011010111110110100111001111021121221221111122221212221111121122211212212122211121112221211222121211211111111111111111111", "positions_angstrom": [[8.595, 2.858, 5.251], [7.49, 2.323, 7.562], [4.572, 2.184, 7.846], [4.385, 6.177, 12.077], [8.938, 7.068, 8.503], [7.246, 3.088, 6.152], [4.482, 1.883, 6.257], [7.182, 4.684, 6.435], [7.779, 3.549, 12.041], [5.01, -0.014, 9.296], [0.291, 10.341, 7.916], [3.583, 8.041, 5.799], [9.866, 8.601, 6.21], [5.073, 6.066, 6.364], [10.054, 2.414, 5.854], [10.087, 4.642, 11.538], [1.909, 5.576, 12.097], [5.043, 1.634, 9.303], [3.801, 1.965, 10.343], [5.875, 2.416, 5.573], [7.478, 7.368, 6.401], [3.532, 6.531, 6.403], [8.811, 2.454, 8.484], [4.506, 7.778, 11.852], [6.568, 6.095, 6.938], [8.781, 3.716, 9.484], [2.565, 9.951, 10.433], [3.947, 2.078, 11.926], [2.935, 6.519, 7.924], [3.39, 4.885, 9.991], [10.207, 0.818, 5.516], [3.209, 9.513, 6.387], [3.511, 3.599, 12.311], [10.138, 8.776, 11.722], [0.83, 9.666, 12.428], [5.297, 1.798, 12.737], [9.025, 1.148, 9.425], [2.65, 5.409, 5.59], [6.499, 6.269, 8.559], [6.356, 2.217, 9.915], [4.184, 0.282, 6.012], [2.167, 3.931, 6.131], [0.997, 5.778, 9.603], [8.343, 9.506, 8.028], [10.048, 2.59, 7.464], [7.669, 6.842, 9.514], [1.419, 2.118, 14.869], [9.527, 10.202, 8.926], [7.951, 5.846, 10.726], [0.786, 3.398, 5.427], [3.337, 5.028, 11.602], [2.395, 9.948, 12.037], [9.915, 9.404, 10.257], [4.369, 8.139, 10.265], [0.611, 5.815, 11.18], [2.064, 4.099, 7.765], [3.787, 9.462, 9.458], [3.393, 8.747, 12.598], [1.741, 9.798, 5.792], [8.593, 4.372, 10.953], [8.673, 8.107, 7.234], [3.147, 9.31, 7.989], [0.106, 7.271, 11.566], [6.013, 8.068, 12.501], [7.213, 8.901, 11.671], [3.262, 2.797, 5.726], [2.335, 5.307, 8.836], [7.253, 8.247, 10.204], [6.83, 10.402, 11.87], [10.596, 9.085, 15.822], [5.42, 0.974, 17.915], [0.245, 10.005, 6.326], [3.817, 2.758, 23.347], [1.712, 9.132, 15.51], [5.772, 7.981, 16.707], [1.376, 2.757, 23.408], [9.336, 1.003, 19.149], [2.525, 4.507, 22.982], [9.025, 8.006, 21.393], [3.325, 1.662, 14.927], [-0.063, 6.256, 21.883], [9.066, 9.762, 23.344], [5.02, 6.354, 19.576], [2.246, 9.69, 19.683], [7.037, 9.704, 15.193], [5.035, 9.575, 19.744], [6.125, 5.546, 15.695], [9.065, 2.761, 23.346], [6.624, 2.759, 23.401], [2.524, 1.006, 22.981], [6.305, 1.009, 21.582], [4.851, 2.909, 19.7], [7.771, 4.508, 22.975], [3.501, 4.724, 19.31], [1.376, 9.755, 23.406], [-0.062, 2.758, 21.877], [9.028, 1.015, 21.39], [9.173, 4.328, 19.274], [6.137, 9.545, 18.044], [3.782, 9.124, 17.624], [4.361, 10.408, 14.781], [7.979, 10.417, 17.949], [2.524, 8.005, 22.983], [7.871, 2.424, 19.236], [4.01, 5.052, 15.741], [5.187, 6.259, 21.873], [6.301, 4.509, 21.584], [7.772, 8.008, 22.975], [7.319, 4.695, 18.508], [1.189, 2.865, 16.949], [3.777, 1.009, 21.396], [8.341, 6.644, 16.901], [6.625, 6.259, 23.399], [3.818, 9.761, 23.353], [6.366, 6.291, 17.832], [3.776, 8.013, 21.396], [9.252, 8.022, 18.956], [7.774, 1.009, 22.973], [1.053, 1.008, 21.592], [-0.06, 9.756, 21.877], [9.882, 6.249, 19.651], [6.294, 2.831, 18.184], [7.986, 1.565, 13.966], [5.187, 2.758, 21.874], [9.912, 7.875, 14.913], [2.02, 4.677, 16.034], [10.299, 2.761, 19.846], [1.051, 4.509, 21.596], [1.378, 6.256, 23.414], [3.82, 6.259, 23.35], [9.984, 9.701, 19.781], [6.626, 9.759, 23.401], [9.637, 3.527, 15.164], [2.322, 3.221, 18.667], [9.022, 4.515, 21.391], [3.774, 4.513, 21.393], [9.066, 6.258, 23.355], [7.239, 7.939, 18.871], [1.053, 8.003, 21.594], [3.328, 8.118, 19.394], [5.186, 9.76, 21.878], [3.627, 8.763, 15.689], [2.437, 6.369, 19.015], [6.303, 8.01, 21.584], [8.48, 5.692, 14.249], [7.118, 2.481, 16.386], [8.661, 8.676, 12.44], [10.248, 5.648, 15.754], [4.702, 4.674, 17.616], [2.929, 1.582, 16.819], [0.015, 1.436, 17.612], [7.457, 7.578, 14.938], [7.383, 3.682, 14.505], [10.056, 1.683, 14.442], [10.378, 8.486, 17.333], [8.085, 0.645, 16.018], [3.716, 6.906, 15.064], [6.23, 0.326, 13.818], [10.293, 4.347, 17.61], [3.36, 0.975, 19.038], [9.878, 10.47, 15.414], [7.056, 1.794, 11.621], [2.847, 0.952, 12.596], [4.453, 3.312, 14.904]]}, "run_times": ["melt and quench of 2 cells with the learned potential PET-MAD, 64 runs (164 atoms): 2,047 to 6,307 s each on 4 vCPUs (AMD EPYC, Intel Xeon).", "r²SCAN relaxation, 128 runs (164 atoms): 174 to 1,179 s each on 16 vCPUs (AMD EPYC, Intel Xeon).", "HSE06 single point, 4 runs (164 atoms): 700 to 747 s each on 16 vCPUs (AMD EPYC)."]}